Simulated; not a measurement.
{"formula": "Ta4NbW5", "space_group": "P4/mmm", "property": "relaxed structure and formation energy", "method": {"name": "r²SCAN", "program": "dft", "known_error": "On alloys and other crystals with few anions or none in our tests, it missed measured formation enthalpies by 0.05 eV per atom and volumes by 1.5% on average. Its competing phases and elements may have used any of our builds. Put on one zero, their energies agreed within 0.13 meV per atom in nine of ten, but about one magnetic run in fifty ended in another state."}, "notes": ["A learned potential took the relaxation's first steps, and DFT finished it. No distortion of lower symmetry was looked for, except any that an order of spins or orbitals brings, so the crystal may be unstable against one.", "The values with spin–orbit coupling rest on a further run, with no atom moved. All the others leave it out.", "The hull is built from a list of measured and predicted phases of these elements, in the same method. Most of those were relaxed by a learned potential and then loosely by DFT, which in a few left the potential's cell as it was.", "In our tests the cohesive energies of 22 transition metals missed by 0.4 eV per atom on average, and a compound carries its elements' errors in proportion.", "The states at the Fermi level are averaged over about 0.1 eV.", "A label such as Ta1 counts that element's sites, in the structure's order.", "The formation energy is relative to bcc Ta, bcc Nb and bcc W.", "Our list of phases has no other structure of this formula, so none was compared."], "structure": {"cell": {"a": 3.224, "c": 16.174}, "sites": [["Ta", "2g", 0, 0, 0.2002], ["Ta", "2g", 0, 0, 0.4], ["Nb", "1a", 0, 0, 0], ["W", "1d", 0.5, 0.5, 0.5], ["W", "2h", 0.5, 0.5, 0.0998], ["W", "2h", 0.5, 0.5, 0.3]], "relaxed_in": "r²SCAN", "before_relaxation": {"source": "a calculated one from the Alexandria database", "space_group": "P4/mmm", "cell": {"a": 3.243, "c": 16.215}, "sites": [["Ta", "2g", 0, 0, 0.2002], ["Ta", "2g", 0, 0, 0.4], ["Nb", "1a", 0, 0, 0], ["W", "1d", 0.5, 0.5, 0.5], ["W", "2h", 0.5, 0.5, 0.1], ["W", "2h", 0.5, 0.5, 0.3]]}}, "values": {"formation_energy_eV_per_atom": -0.085, "energy_above_hull_meV_per_atom": 16, "cohesive_energy_eV_per_atom": 7.89, "band_gap_eV": 0.0, "states_at_fermi_level_per_eV_per_atom": 0.74, "unenhanced_sommerfeld_coefficient_mJ_per_K2_per_mol_of_atoms": 1.75, "density_g_per_cm3": 17.15, "volume_Å3_per_atom": 16.81, "magnetic_order": "none", "formation_energy_with_spin_orbit_eV_per_atom": -0.082, "band_gap_with_spin_orbit_eV": 0.0, "states_at_fermi_level_with_spin_orbit_per_eV_per_atom": 0.76, "dimensions_of_bonding": 3, "is_polar": false, "nearest_neighbours_Å": {"Nb–W": 2.79, "Ta–W": 2.79}, "neighbours": {"Ta1": "8 W (4 at 2.79 and 4 at 2.80 Å), 5 Ta (4 at 3.22 and 1 at 3.23 Å) and 1 Nb at 3.24 Å", "Ta2": "8 W (4 at 2.79 and 4 at 2.80 Å) and 6 Ta (4 at 3.22 and 2 at 3.23 Å)", "Nb": "8 W at 2.79 Å, 4 Nb at 3.22 Å and 2 Ta at 3.24 Å", "W1": "8 Ta at 2.79 Å and 6 W (4 at 3.22 and 2 at 3.24 Å)", "W2": "4 Nb at 2.79 Å, 4 Ta at 2.80 Å and 6 W (4 at 3.22, 1 at 3.23 and 1 at 3.24 Å)", "W3": "8 Ta (4 at 2.79 and 4 at 2.80 Å) and 6 W (4 at 3.22 and 2 at 3.24 Å)"}, "lowest_mixture_of_other_formulas": [{"formula": "Ta4W5", "space_group": "P-3m1", "share_of_atoms": 0.9, "formation_energy_eV_per_atom": -0.113, "structure_is_by_analogy": true}, {"formula": "Nb", "share_of_atoms": 0.1}], "energy_above_that_mixture_meV_per_atom": 16}, "notes_on_the_results": {"notes": ["The relaxed crystal is itself among the listed phases, one from Alexandria.", "No lower state came from starting with parallel or opposed spins."]}, "run_times": {"relaxation_and_ground_state": ["The learned potential PET-MAD, first guess at the structure, which DFT may not use (10 atoms): 11 s on 4 vCPUs (AMD EPYC).", "r²SCAN single point, 11 runs (10 atoms): from 8 s (256 k-points, light settings) to 26 s (256 k-points, spin-polarised, light settings) on 4 vCPUs (AMD EPYC), summing to 3.0 min.", "r²SCAN single point, 2 runs (20 atoms, 128 k-points, spin-polarised, light settings): 9 to 12 s each on 16 vCPUs (AMD EPYC).", "r²SCAN relaxation, 2 runs (10 atoms): 11 s (256 k-points, 5 steps) and 11 s (512 k-points, 4 steps) on 16 vCPUs (AMD EPYC).", "r²SCAN single point with band energies (10 atoms, 288 k-points, bands at 145 k-points): 10 s on 16 vCPUs (AMD EPYC).", "r²SCAN single point with density of states (10 atoms, 162 k-points, 1,296-point k-mesh for the density of states): 14 s on 4 vCPUs (AMD EPYC).", "r²SCAN+SOC single point with density of states (10 atoms, 162 k-points, 1,296-point k-mesh for the density of states): 27 s on 16 vCPUs (AMD EPYC).", "Together these used 35 vCPU-minutes."]}}